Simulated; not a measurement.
{"formula": "C2H7BaO8P", "space_group": "P2_1/c", "property": "band gap", "method": {"name": "HSE06, without phonons or spin–orbit coupling, but for the values that name the coupling", "program": "dft"}, "notes": ["Coordinates of k are in the reciprocal axes of the conventional cell."], "structure": {"cell": {"a": 6.18, "b": 11.793, "c": 12.17, "beta": 119.32}, "sites": [["Ba", "4e", 0.1377, 0.0775, 0.1914], ["H", "4e", 0.058, 0.6568, 0.7805], ["H", "4e", 0.2523, 0.5765, 0.1697], ["H", "4e", 0.2419, 0.1331, 0.5119], ["H", "4e", 0.3601, 0.6386, 0.5959], ["H", "4e", 0.3413, 0.6383, 0.2939], ["H", "4e", 0.4349, 0.0486, 0.8129], ["H", "4e", 0.4807, 0.1897, 0.7166], ["C", "4e", 0.204, 0.2007, 0.9331], ["C", "4e", 0.3557, 0.2101, 0.5324], ["P", "4e", 0.3604, 0.6749, 0.9763], ["O", "4e", 0.1298, 0.2304, 0.82], ["O", "4e", 0.1654, 0.1061, 0.9667], ["O", "4e", 0.1911, 0.6067, 0.8512], ["O", "4e", 0.2394, 0.573, 0.247], ["O", "4e", 0.2345, 0.7128, 0.4684], ["O", "4e", 0.4228, 0.2466, 0.1537], ["O", "4e", 0.4258, 0.5959, 0.6767], ["O", "4e", 0.426, 0.6008, 0.0887]], "relaxed_in": "r²SCAN+rVV10", "starting_structure": "a measured one from the Crystallography Open Database"}, "values": {"band_gap_eV": 6.81, "gap_type": "indirect", "valence_top_at": "Γ", "conduction_bottom_at": "zone-boundary point k = (0.5, 0, 0)", "least_direct_gap_eV": 6.9, "least_direct_gap_at": "Γ", "band_gap_with_spin_orbit_eV": 6.81}, "ground_state": {"method": "r²SCAN+rVV10", "program": "dft", "energy_above_hull_meV_per_atom": 95, "band_gap_eV": 5.56, "magnetic_order": "none"}, "notes_on_the_results": {"notes": ["Spin–orbit coupling doesn't change the gap in r²SCAN on this structure, and so is taken not to change HSE06's."], "on_the_method": {"known_error": "In our tests on 19 crystals other than halides to which it gave over 6 eV, HSE06 missed the measured gap, mostly an edge of absorption, by 0.65 eV on average, and was usually too narrow."}}, "run_times": {"this_property": ["HSE06 single point with band energies (76 atoms, 12 k-points, bands at 8 k-points): 45 s on 32 vCPUs (AMD EPYC).", "r²SCAN single point, 2 runs (76 atoms): 10 s (16 k-points) and 20 s (54 k-points) on 16 vCPUs (AMD EPYC).", "r²SCAN single point with band energies, 2 runs (76 atoms, 16 k-points): 35 s (bands at 43 k-points) and 47 s (bands at 49 k-points) on 16 vCPUs (AMD EPYC).", "r²SCAN+SOC single point with band energies (76 atoms, 16 k-points, with a search for the band edges over many further k-points): 74 s on 16 vCPUs (AMD EPYC).", "Together these used 74 vCPU-minutes.", "Of these, the runs added for a study of the band edges with spin–orbit coupling (methods run: r²SCAN, r²SCAN+SOC) used 50 vCPU-minutes.", "A calculation may also rest on runs that weren't added for it."]}}